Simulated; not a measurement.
{"formula": "La3CBi", "space_group": "Cmmm", "property": "electric field gradients and quadrupole couplings", "method": {"name": "r²SCAN+rVV10", "program": "dft", "known_error": "In our tests on 74 crystals, none a known magnet or with a U, 83 quadrupole couplings lay typically 10% from the measured ones, but small ones can be far off, and in four salts with nearly degenerate d orbitals Fe's Mössbauer splittings were mostly 1.6 to 3 times too large."}, "notes": ["The gradients are for atoms at rest. Vzz is the tensor's principal value of largest size. A coupling is the size of eQVzz/h, for the isotope's tabulated quadrupole moment Q (Stone, IAEA, INDC(NDS)-0833, 2021, and for Bi arXiv:2503.19488). A site's number counts its element's sites in the structure's order. The gradients are calculated with harder PAW data than usual, which can change the gradients at elements other than Bi by about a tenth.", "Spin–orbit coupling is left out, which can move the gradients at and beside Bi. In our tests it moved some heavy elements' by next to nothing, and Bi's in Bi₂Se₃ by over half.", "At La1, La2, La3 and C, a coarser mesh of k-points may change the gradient by up to a quarter, or by 0.04 × 10²¹ V/m² where it is small.", "The gradients are those of the magnetic state, whose order, uneven filling of the orbitals or slight distortion can give a site a gradient or an asymmetry that the structure's symmetry forbids. Where it makes a site's atoms differ, the largest is given. An NQR line leaves out the hyperfine field of that order, which would split it.", "The remaining notes are on the crystal's structure and ground state.", "r²SCAN+rVV10 can give a metal moments that are too large, or that the real one lacks, and can choose the wrong order."], "caution": "Some of these results are doubtful; see the notes after them.", "structure": {"cell": {"a": 7.101, "b": 15.428, "c": 5.161}, "sites": [["La", "4e", 0.25, 0.25, 0], ["La", "4g", 0.2502, 0, 0], ["La", "4j", 0, 0.1344, 0.5], ["C", "4i", 0, 0.1168, 0], ["Bi", "4j", 0, 0.3627, 0.5]], "relaxed_in": "r²SCAN+rVV10", "starting_structure": "a calculated one from the Alexandria database"}, "values": {"sites": {"La1": {"Vzz_1e21_V_per_m2": -29.9, "asymmetry": 0.04, "isotope": "139La", "quadrupole_coupling_size_MHz": 149, "highest_NQR_line_MHz": 31.9}, "La2": {"Vzz_1e21_V_per_m2": -13.7, "asymmetry": 0.42, "isotope": "139La", "quadrupole_coupling_size_MHz": 68.3, "highest_NQR_line_MHz": 14.4}, "La3": {"Vzz_1e21_V_per_m2": -35.1, "asymmetry": 0.08, "isotope": "139La", "quadrupole_coupling_size_MHz": 175, "highest_NQR_line_MHz": 37.4}, "C": {"Vzz_1e21_V_per_m2": -0.27, "asymmetry": 0.22}, "Bi": {"Vzz_1e21_V_per_m2": -8.11, "asymmetry": 0.92, "Vzz_axis": "along a (towards a neighbouring La)", "isotope": "209Bi", "quadrupole_coupling_size_MHz": 82.7, "highest_NQR_line_MHz": 12.8}}}, "ground_state": {"method": "r²SCAN+rVV10", "program": "dft", "energy_above_hull_meV_per_atom": 17, "magnetic_order": "ferromagnetic", "kind_of_order_is_decided_in_this_method": false}, "notes_on_the_results": {"notes": ["By Löwdin's projections, Bi's p orbital along the axis of Vzz holds 1.26 electrons, and the two across it 1.25 each on average. These counts move charge from anions to cations, so they compare only between sites with like neighbours, and to about 0.03 electron. In our tests an imbalance of under 0.2 electron followed the gradient poorly.", "Where the asymmetry is near 1, Vzz's sign and axis say little.", "The remaining notes are on the crystal's structure and ground state.", "The crystal lies 17 meV per atom above another structure of this formula, one built by analogy with a form of La₃HgC, in space group Pnma.", "The magnetic order is undecided, since no order with opposed spins was tried."]}, "run_times": {"this_property": ["r²SCAN+rVV10 single point with electric field gradients, 2 runs (10 atoms, spin-polarised, 800 eV cutoff): 2.3 min (648 k-points) and 5.1 min (1,408 k-points) on 16 vCPUs (Intel Xeon).", "r²SCAN+rVV10 single point (10 atoms, 320 k-points, spin-polarised): 54 s on 16 vCPUs (Intel Xeon).", "Together these used 2.2 vCPU-hours."]}}